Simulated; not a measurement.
{"series": "Binding of SO₄²⁻, to give M(III) with 1 × sulfate, at a net charge of +1", "what_changes": "the element M", "about": "These values are gathered from the members' own records, and the series may have further members that aren't given here. A pair of members is compared in the methods that have both. The methods disagree on it if two put it in opposite orders, each by more than any stated margin, and it's otherwise too close to tell if one is within that margin. Signs are counted likewise. A percentage is null where the mean size is within the margin. Agreement between methods doesn't show that they're right.", "quantities": [{"quantity": "log₁₀ K of binding, with 12 outer waters", "methods_and_checks": ["Single points in def2-TZVPD and SMD water, with any CCSD(T) in a local approximation (DLPNO) and near its basis limit, on B3LYP-D4's structures and vibrations of the lowest forms that a learned potential proposed, at 25 °C. Any CCSD(T) has ωB97M-V's outer waters. All methods share their arrangements, which scatter by about 6 kJ/mol a solute, so small differences between members may be chance. Against 553 binding constants that were measured, or follow from measured constants, ωB97M-V's values with 12 outer waters were 2.5 powers of ten off on average (50% of their mean size), with a mean error of +1.8. The other methods' average misses were: PBE0-D3(BJ) 3.3, r²SCAN-D4 2.9, CCSD(T) 2.5 (on 131). Between like-charged cases that differ only in the ion or the ligand, the 2741 changes were off by 67% of their measured mean size, and 92% of the 1754 of a power of ten or more had the right sign. Within one oxidation state, the 2708 changes were off by 67% of their measured mean size, and 92% of the 1736 of a power of ten or more had the right sign. The check of ωB97M-V, whose marks were 2 powers of ten, 50% and 85%, was missed."], "members": [{"member": "Al", "note": "[Al(H₂O)₆]³⁺ + SO₄²⁻ ⇌ [Al(SO₄)(H₂O)₅]⁺ + H₂O.", "ωB97M-V": 4.3, "PBE0-D3(BJ)": 6.5, "r²SCAN-D4": 5.2, "CCSD(T)": 5.1}, {"member": "Sc", "note": "[Sc(H₂O)₇]³⁺ + SO₄²⁻ ⇌ [Sc(SO₄)(H₂O)₅]⁺ + 2 H₂O. Its record lists a doubt.", "ωB97M-V": 6.6, "PBE0-D3(BJ)": 9.3, "r²SCAN-D4": 7.5, "CCSD(T)": 8.7}, {"member": "Ti", "note": "[Ti(H₂O)₆]³⁺ + SO₄²⁻ ⇌ [Ti(SO₄)(H₂O)₅]⁺ + H₂O.", "ωB97M-V": 5.5, "PBE0-D3(BJ)": 6.5, "r²SCAN-D4": 6.0}, {"member": "V", "note": "[V(H₂O)₆]³⁺ + SO₄²⁻ ⇌ [V(SO₄)(H₂O)₅]⁺ + H₂O.", "ωB97M-V": 5.0, "PBE0-D3(BJ)": 7.0, "r²SCAN-D4": 6.9}, {"member": "Cr", "note": "[Cr(H₂O)₆]³⁺ + SO₄²⁻ ⇌ [Cr(SO₄)(H₂O)₅]⁺ + H₂O. Its record lists a doubt.", "ωB97M-V": 6.5, "PBE0-D3(BJ)": 7.8, "r²SCAN-D4": 7.0}, {"member": "Mn", "note": "[Mn(H₂O)₆]³⁺ + SO₄²⁻ ⇌ [Mn(SO₄)(H₂O)₅]⁺ + H₂O.", "ωB97M-V": 8.8, "PBE0-D3(BJ)": 11.1, "r²SCAN-D4": 10.1}, {"member": "Co", "note": "[Co(H₂O)₆]³⁺ + SO₄²⁻ ⇌ [Co(SO₄)(H₂O)₅]⁺ + H₂O.", "ωB97M-V": 7.1, "PBE0-D3(BJ)": 8.9, "r²SCAN-D4": 8.7, "CCSD(T)": 10.4}, {"member": "Y", "note": "[Y(H₂O)₈]³⁺ + SO₄²⁻ ⇌ [Y(SO₄)(H₂O)₇]⁺ + H₂O.", "ωB97M-V": 5.3, "PBE0-D3(BJ)": 7.9, "r²SCAN-D4": 6.3, "CCSD(T)": 6.3}, {"member": "Mo", "note": "[Mo(H₂O)₆]³⁺ + SO₄²⁻ ⇌ [Mo(SO₄)(H₂O)₅]⁺ + H₂O.", "ωB97M-V": 9.3, "PBE0-D3(BJ)": 11.8, "r²SCAN-D4": 10.5}, {"member": "Ru", "note": "[Ru(H₂O)₆]³⁺ + SO₄²⁻ ⇌ [Ru(SO₄)(H₂O)₅]⁺ + H₂O. Its record lists a doubt.", "ωB97M-V": 4.1, "PBE0-D3(BJ)": 5.9, "r²SCAN-D4": 5.2}, {"member": "Rh", "note": "[Rh(H₂O)₆]³⁺ + SO₄²⁻ ⇌ [Rh(SO₄)(H₂O)₅]⁺ + H₂O.", "ωB97M-V": 6.7, "PBE0-D3(BJ)": 8.5, "r²SCAN-D4": 7.9, "CCSD(T)": 9.9}, {"member": "In", "note": "[In(H₂O)₆]³⁺ + SO₄²⁻ ⇌ [In(SO₄)(H₂O)₅]⁺ + H₂O.", "ωB97M-V": 6.6, "PBE0-D3(BJ)": 7.9, "r²SCAN-D4": 7.6, "CCSD(T)": 8.3}, {"member": "La", "note": "[La(H₂O)₉]³⁺ + SO₄²⁻ ⇌ [La(SO₄)(H₂O)₈]⁺ + H₂O.", "ωB97M-V": 3.9, "PBE0-D3(BJ)": 5.7, "r²SCAN-D4": 4.9}, {"member": "Ce", "note": "[Ce(H₂O)₈]³⁺ + SO₄²⁻ ⇌ [Ce(SO₄)(H₂O)₇]⁺ + H₂O.", "ωB97M-V": 5.1, "PBE0-D3(BJ)": 6.3, "r²SCAN-D4": 6.0}, {"member": "Ir", "note": "[Ir(H₂O)₆]³⁺ + SO₄²⁻ ⇌ [Ir(SO₄)(H₂O)₅]⁺ + H₂O.", "ωB97M-V": 4.5, "PBE0-D3(BJ)": 6.3, "r²SCAN-D4": 5.7, "CCSD(T)": 7.1}, {"member": "Au", "note": "[Au(H₂O)₄]³⁺ + SO₄²⁻ ⇌ [Au(SO₄)(H₂O)₃]⁺ + H₂O.", "ωB97M-V": 8.0, "PBE0-D3(BJ)": 10.0, "r²SCAN-D4": 9.7}, {"member": "Bi", "note": "[Bi(H₂O)₈]³⁺ + SO₄²⁻ ⇌ [Bi(SO₄)(H₂O)₆]⁺ + 2 H₂O.", "ωB97M-V": 5.5, "PBE0-D3(BJ)": 8.3, "r²SCAN-D4": 6.1, "CCSD(T)": 8.7}], "agreement": {"margin": 0.5, "all methods": {"on_each_member's_sign": {"agree": 17, "disagree": 0}, "on_each_pair's_order": {"agree": 94, "disagree": 4, "too_close_to_tell": 38}}, "PBE0-D3(BJ) against ωB97M-V": {"on_each_member's_sign": {"agree": 17, "disagree": 0}, "on_each_pair's_order": {"agree": 99, "disagree": 0, "too_close_to_tell": 37}, "mean_difference": 1.94, "mean_absolute_difference_as_percent_of_the_mean_size": 32.0, "mean_absolute_difference_in_changes_between_members_as_percent_of_their_mean_size": 33.7}, "r²SCAN-D4 against ωB97M-V": {"on_each_member's_sign": {"agree": 17, "disagree": 0}, "on_each_pair's_order": {"agree": 105, "disagree": 0, "too_close_to_tell": 31}, "mean_difference": 1.09, "mean_absolute_difference_as_percent_of_the_mean_size": 18.0, "mean_absolute_difference_in_changes_between_members_as_percent_of_their_mean_size": 23.9}, "CCSD(T) against ωB97M-V": {"on_each_member's_sign": {"agree": 8, "disagree": 0}, "on_each_pair's_order": {"agree": 17, "disagree": 1, "too_close_to_tell": 10}, "mean_difference": 2.24, "mean_absolute_difference_as_percent_of_the_mean_size": 38.4, "mean_absolute_difference_in_changes_between_members_as_percent_of_their_mean_size": 94.1}}}, {"quantity": "log₁₀ K of binding, with no outer waters", "methods_and_checks": ["Single points in def2-TZVPD and SMD water, with any CCSD(T) in a local approximation (DLPNO) and near its basis limit, on B3LYP-D4's structures and vibrations of the lowest forms that a learned potential proposed, at 25 °C. Each species' form was chosen by ωB97M-V, allowing for outer waters, and so needn't be its lowest without them, or in another method. Against 553 binding constants that were measured, or follow from measured constants, ωB97M-V's values with no outer waters were 9.3 powers of ten off on average (185% of their mean size), with a mean error of +9.3. The other methods' average misses were: PBE0-D3(BJ) 10.0, r²SCAN-D4 10.1, LC-ωPBE-D3(BJ) 10.4, CCSD(T) 9.1 (on 188). Between like-charged cases that differ only in the ion or the ligand, the 2741 changes were off by 121% of their measured mean size, and 93% of the 1754 of a power of ten or more had the right sign. Within one oxidation state, the 2708 changes were off by 120% of their measured mean size, and 93% of the 1736 of a power of ten or more had the right sign. The check of ωB97M-V, whose marks were 2 powers of ten, 50% and 85%, was missed."], "members": [{"member": "Al", "note": "[Al(H₂O)₆]³⁺ + SO₄²⁻ ⇌ [Al(SO₄)(H₂O)₅]⁺ + H₂O.", "ωB97M-V": 17.2, "PBE0-D3(BJ)": 18.4, "r²SCAN-D4": 18.6, "LC-ωPBE-D3(BJ)": 17.6, "CCSD(T)": 18.0}, {"member": "Sc", "note": "[Sc(H₂O)₇]³⁺ + SO₄²⁻ ⇌ [Sc(SO₄)(H₂O)₅]⁺ + 2 H₂O. Its record lists a doubt.", "ωB97M-V": 18.3, "PBE0-D3(BJ)": 19.2, "r²SCAN-D4": 19.7, "LC-ωPBE-D3(BJ)": 18.9, "CCSD(T)": 20.4}, {"member": "Ti", "note": "[Ti(H₂O)₆]³⁺ + SO₄²⁻ ⇌ [Ti(SO₄)(H₂O)₅]⁺ + H₂O.", "ωB97M-V": 16.8, "PBE0-D3(BJ)": 18.3, "r²SCAN-D4": 19.4, "LC-ωPBE-D3(BJ)": 16.7}, {"member": "V", "note": "[V(H₂O)₆]³⁺ + SO₄²⁻ ⇌ [V(SO₄)(H₂O)₅]⁺ + H₂O.", "ωB97M-V": 18.4, "PBE0-D3(BJ)": 20.2, "r²SCAN-D4": 21.6, "LC-ωPBE-D3(BJ)": 18.6}, {"member": "Cr", "note": "[Cr(H₂O)₆]³⁺ + SO₄²⁻ ⇌ [Cr(SO₄)(H₂O)₅]⁺ + H₂O. Its record lists a doubt.", "ωB97M-V": 18.6, "PBE0-D3(BJ)": 20.3, "r²SCAN-D4": 21.2, "LC-ωPBE-D3(BJ)": 18.9}, {"member": "Mn", "note": "[Mn(H₂O)₆]³⁺ + SO₄²⁻ ⇌ [Mn(SO₄)(H₂O)₅]⁺ + H₂O.", "ωB97M-V": 22.5, "PBE0-D3(BJ)": 24.3, "r²SCAN-D4": 26.1, "LC-ωPBE-D3(BJ)": 22.6}, {"member": "Co", "note": "[Co(H₂O)₆]³⁺ + SO₄²⁻ ⇌ [Co(SO₄)(H₂O)₅]⁺ + H₂O.", "ωB97M-V": 19.8, "PBE0-D3(BJ)": 21.7, "r²SCAN-D4": 23.0, "LC-ωPBE-D3(BJ)": 20.2, "CCSD(T)": 23.1}, {"member": "Y", "note": "[Y(H₂O)₈]³⁺ + SO₄²⁻ ⇌ [Y(SO₄)(H₂O)₇]⁺ + H₂O.", "ωB97M-V": 11.5, "PBE0-D3(BJ)": 12.5, "r²SCAN-D4": 12.9, "LC-ωPBE-D3(BJ)": 11.6, "CCSD(T)": 12.5}, {"member": "Mo", "note": "[Mo(H₂O)₆]³⁺ + SO₄²⁻ ⇌ [Mo(SO₄)(H₂O)₅]⁺ + H₂O.", "ωB97M-V": 17.0, "PBE0-D3(BJ)": 18.7, "r²SCAN-D4": 19.3, "LC-ωPBE-D3(BJ)": 17.2}, {"member": "Ru", "note": "[Ru(H₂O)₆]³⁺ + SO₄²⁻ ⇌ [Ru(SO₄)(H₂O)₅]⁺ + H₂O. Its record lists a doubt.", "ωB97M-V": 20.3, "PBE0-D3(BJ)": 22.0, "r²SCAN-D4": 23.5, "LC-ωPBE-D3(BJ)": 20.0}, {"member": "Rh", "note": "[Rh(H₂O)₆]³⁺ + SO₄²⁻ ⇌ [Rh(SO₄)(H₂O)₅]⁺ + H₂O.", "ωB97M-V": 20.0, "PBE0-D3(BJ)": 21.9, "r²SCAN-D4": 23.1, "LC-ωPBE-D3(BJ)": 20.2, "CCSD(T)": 23.2}, {"member": "In", "note": "[In(H₂O)₆]³⁺ + SO₄²⁻ ⇌ [In(SO₄)(H₂O)₅]⁺ + H₂O.", "ωB97M-V": 15.5, "PBE0-D3(BJ)": 16.7, "r²SCAN-D4": 17.2, "LC-ωPBE-D3(BJ)": 15.6, "CCSD(T)": 17.2}, {"member": "La", "note": "[La(H₂O)₉]³⁺ + SO₄²⁻ ⇌ [La(SO₄)(H₂O)₈]⁺ + H₂O.", "ωB97M-V": 7.6, "PBE0-D3(BJ)": 9.0, "r²SCAN-D4": 9.1, "LC-ωPBE-D3(BJ)": 7.8}, {"member": "Ce", "note": "[Ce(H₂O)₈]³⁺ + SO₄²⁻ ⇌ [Ce(SO₄)(H₂O)₇]⁺ + H₂O.", "ωB97M-V": 10.6, "PBE0-D3(BJ)": 11.7, "r²SCAN-D4": 12.1, "LC-ωPBE-D3(BJ)": 10.7}, {"member": "Ir", "note": "[Ir(H₂O)₆]³⁺ + SO₄²⁻ ⇌ [Ir(SO₄)(H₂O)₅]⁺ + H₂O.", "ωB97M-V": 19.0, "PBE0-D3(BJ)": 20.6, "r²SCAN-D4": 21.7, "LC-ωPBE-D3(BJ)": 19.0, "CCSD(T)": 21.5}, {"member": "Au", "note": "[Au(H₂O)₄]³⁺ + SO₄²⁻ ⇌ [Au(HSO₄)(OH)(H₂O)₂]⁺ + H₂O.", "ωB97M-V": 28.9, "PBE0-D3(BJ)": 31.2, "r²SCAN-D4": 32.9, "LC-ωPBE-D3(BJ)": 28.5, "CCSD(T)": 33.5}, {"member": "Bi", "note": "[Bi(H₂O)₈]³⁺ + SO₄²⁻ ⇌ [Bi(SO₄)(H₂O)₆]⁺ + 2 H₂O.", "ωB97M-V": 13.6, "PBE0-D3(BJ)": 15.5, "r²SCAN-D4": 14.9, "LC-ωPBE-D3(BJ)": 14.6, "CCSD(T)": 16.8}], "agreement": {"margin": 0.5, "all methods": {"on_each_member's_sign": {"agree": 17, "disagree": 0}, "on_each_pair's_order": {"agree": 121, "disagree": 1, "too_close_to_tell": 14}}, "PBE0-D3(BJ) against ωB97M-V": {"on_each_member's_sign": {"agree": 17, "disagree": 0}, "on_each_pair's_order": {"agree": 124, "disagree": 0, "too_close_to_tell": 12}, "mean_difference": 1.56, "mean_absolute_difference_as_percent_of_the_mean_size": 9.0, "mean_absolute_difference_in_changes_between_members_as_percent_of_their_mean_size": 8.2}, "r²SCAN-D4 against ωB97M-V": {"on_each_member's_sign": {"agree": 17, "disagree": 0}, "on_each_pair's_order": {"agree": 123, "disagree": 0, "too_close_to_tell": 13}, "mean_difference": 2.39, "mean_absolute_difference_as_percent_of_the_mean_size": 13.8, "mean_absolute_difference_in_changes_between_members_as_percent_of_their_mean_size": 19.3}, "LC-ωPBE-D3(BJ) against ωB97M-V": {"on_each_member's_sign": {"agree": 17, "disagree": 0}, "on_each_pair's_order": {"agree": 124, "disagree": 0, "too_close_to_tell": 12}, "mean_difference": 0.182, "mean_absolute_difference_as_percent_of_the_mean_size": 1.6, "mean_absolute_difference_in_changes_between_members_as_percent_of_their_mean_size": 6.5}, "CCSD(T) against ωB97M-V": {"on_each_member's_sign": {"agree": 9, "disagree": 0}, "on_each_pair's_order": {"agree": 34, "disagree": 0, "too_close_to_tell": 2}, "mean_difference": 2.49, "mean_absolute_difference_as_percent_of_the_mean_size": 13.7, "mean_absolute_difference_in_changes_between_members_as_percent_of_their_mean_size": 26.4}}}, {"quantity": "the product's shortest bond from the centre to that ligand, in Å", "methods_and_checks": ["B3LYP-D4 in C-PCM water, with no outer waters. Each species' form was chosen by ωB97M-V, allowing for outer waters, and so needn't be its lowest without them, or in another method."], "members": [{"member": "Al", "note": "In [Al(SO₄)(H₂O)₅]⁺.", "B3LYP-D4": 1.842}, {"member": "Sc", "note": "In [Sc(SO₄)(H₂O)₅]⁺.", "B3LYP-D4": 2.145}, {"member": "Ti", "note": "In [Ti(SO₄)(H₂O)₅]⁺.", "B3LYP-D4": 1.899}, {"member": "V", "note": "In [V(SO₄)(H₂O)₅]⁺.", "B3LYP-D4": 1.906}, {"member": "Cr", "note": "In [Cr(SO₄)(H₂O)₅]⁺.", "B3LYP-D4": 1.924}, {"member": "Mn", "note": "In [Mn(SO₄)(H₂O)₅]⁺.", "B3LYP-D4": 1.837}, {"member": "Co", "note": "In [Co(SO₄)(H₂O)₅]⁺.", "B3LYP-D4": 1.884}, {"member": "Y", "note": "In [Y(SO₄)(H₂O)₇]⁺.", "B3LYP-D4": 2.291}, {"member": "Mo", "note": "In [Mo(SO₄)(H₂O)₅]⁺.", "B3LYP-D4": 2.067}, {"member": "Ru", "note": "In [Ru(SO₄)(H₂O)₅]⁺.", "B3LYP-D4": 1.984}, {"member": "Rh", "note": "In [Rh(SO₄)(H₂O)₅]⁺.", "B3LYP-D4": 2.011}, {"member": "In", "note": "In [In(SO₄)(H₂O)₅]⁺.", "B3LYP-D4": 2.134}, {"member": "La", "note": "In [La(SO₄)(H₂O)₈]⁺.", "B3LYP-D4": 2.635}, {"member": "Ce", "note": "In [Ce(SO₄)(H₂O)₇]⁺.", "B3LYP-D4": 2.397}, {"member": "Ir", "note": "In [Ir(SO₄)(H₂O)₅]⁺.", "B3LYP-D4": 2.038}, {"member": "Au", "note": "In [Au(HSO₄)(OH)(H₂O)₂]⁺.", "B3LYP-D4": 1.993}, {"member": "Bi", "note": "In [Bi(SO₄)(H₂O)₆]⁺.", "B3LYP-D4": 2.311}]}]}